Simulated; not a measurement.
{"formula": "Sr2MnSb2", "space_group": "Pnma", "property": "surface energy and band edges", "of": {"face": "(1 0 0)", "termination": "half a plane of Sr, with half a plane of Sb at 2.04 Å, 2 Sb at 2.43 Å, Mn at 3.27 Å, 2 Sr at 3.77 Å, 2 Sr at 3.85 Å, half a plane of Sr at 4.03 Å and 2 Mn at 5.26 Å beneath it as cut"}, "method": {"name": "r²SCAN+rVV10 on a slab", "program": "dft"}, "notes": ["The cut isn't flat, but goes round some atoms.", "The slab is bare and stoichiometric. A learned potential (PET-OMat) chose its cut and starting positions, from which r²SCAN+rVV10 relaxed it, with its middle held.", "The values leave out spin–orbit coupling.", "The remaining notes are on the crystal's structure and ground state.", "Without a U, the gap in r²SCAN+rVV10 of a compound with moments on an open d shell can be several times too narrow.", "r²SCAN+rVV10 can choose the wrong magnetic order, or give one to a crystal that really has none."], "caution": "Some of these results are doubtful; see the notes after them.", "structure": {"cell": {"a": 15.971, "b": 14.508, "c": 8.255}, "sites": [["Sr", "4c", 0.1256, 0.25, 0.0035], ["Sr", "4c", 0.3733, 0.25, 0.0923], ["Sr", "8d", 0.1091, 0.0597, 0.6264], ["Sr", "8d", 0.1146, 0.5987, 0.0875], ["Mn", "4c", 0.0783, 0.25, 0.4033], ["Mn", "8d", 0.2024, 0.0876, 0.2586], ["Sb", "4c", 0.0013, 0.25, 0.707], ["Sb", "4c", 0.2478, 0.25, 0.4163], ["Sb", "8d", 0.0254, 0.0961, 0.2413], ["Sb", "8d", 0.2485, 0.5691, 0.4331]], "relaxed_in": "r²SCAN+rVV10", "starting_structure": "a measured one from the Crystallography Open Database", "slab": {"atoms": 120, "thickness_A": 31.9, "surface_cell": {"a": 8.26, "b": 14.51, "gamma": 90.0}}}, "values": {"surface_energy_J_per_m2": null, "ionisation_energy_eV": null, "electron_affinity_eV": null}, "ground_state": {"method": "r²SCAN+rVV10", "program": "dft", "energy_above_hull_meV_per_atom": 0, "magnetic_order": "antiferromagnetic"}, "notes_on_the_results": {"notes": ["More than 3.5 Å below the face, neighbouring atoms move 0.6 Å against each other as the slab relaxes, so it may no longer be a piece of this crystal. So its figures are unreliable, and none is given as a value.", "The cut breaks 15.0 Sr–Sb (3.30 to 3.52 Å) bonds per nm², besides 3.3 Sr–Mn (3.86 Å) contacts, for the two new faces together."], "on_the_method": {"known_error": "None applies, since it gives no value."}}, "run_times": {"this_property": ["The learned potential PET-OMat, first guess at the structure, which DFT may not use (60 atoms): 11 s on 4 vCPUs (AMD EPYC).", "The learned potential PET-OMat, screening and relaxations of candidate slabs, 4 runs: from 68 s (at most 96 atoms, 1 face) to 4.5 min (at most 153 atoms, 9 faces) on 16 vCPUs, summing to 9.2 min.", "r²SCAN+rVV10 relaxation in a fixed cell, 6 runs (spin-polarised, cell with vacuum): from 82 s (60 atoms, 4 k-points, 5 steps) to 6.0 min (120 atoms, 4 k-points, 4 steps) on 16 vCPUs (AMD EPYC), summing to 22 min.", "r²SCAN+rVV10 relaxation in a fixed cell, 5 runs (spin-polarised, cell with vacuum): from 3.2 min (120 atoms, 6 k-points, 5 steps) to 13 min (180 atoms, 9 k-points, 4 steps) on 32 vCPUs, summing to 35 min.", "r²SCAN+rVV10 single point, 14 runs (spin-polarised): from 43 s (60 atoms, 2 k-points, cell with vacuum) to 7.4 min (60 atoms, 144 k-points) on 16 vCPUs (AMD EPYC), summing to 43 min.", "r²SCAN+rVV10 single point, 2 runs (spin-polarised, cell with vacuum): 11 min (180 atoms, 4 k-points) and 12 min (120 atoms, 16 k-points) on 32 vCPUs (Intel Xeon).", "r²SCAN+rVV10 single point with band energies (180 atoms, 4 k-points, bands at 12 k-points, spin-polarised, cell with vacuum): 21 min on 32 vCPUs (Intel Xeon).", "r²SCAN+rVV10 single point with band energies, 4 runs (spin-polarised): from 35 s (60 atoms, 4 k-points, bands at 1 k-point) to 28 min (120 atoms, 6 k-points, bands at 17 k-points, cell with vacuum) on 16 vCPUs (AMD EPYC), summing to 51 min.", "r²SCAN+rVV10 single point, out of memory (180 atoms, 16 k-points, spin-polarised, cell with vacuum): 24 s on 16 vCPUs (AMD EPYC).", "HSE06 single point with band energies (60 atoms, 2 k-points, bands at 2 k-points, spin-polarised): 1.7 min on 32 vCPUs (AMD EPYC).", "HSE06 single point (60 atoms, 2 k-points, spin-polarised): 55 s on 32 vCPUs (AMD EPYC).", "HSE06 single point, 2 runs (60 atoms, spin-polarised, cell with vacuum): 4.1 min (2 k-points) and 14 min (4 k-points) on 16 vCPUs (AMD EPYC).", "Together these used 82 vCPU-hours.", "These runs were for 5 cuts of its faces together."]}}